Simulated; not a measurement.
{"formula": "Mn3VSb2(PO4)6", "space_group": "R3", "property": "refractive index and optical absorption", "method": {"name": "r²SCAN+U by independent particles, moved to HSE06's gap, without excitons, local fields, phonons or spin–orbit coupling", "program": "dft", "known_error": "We have no test on magnets, and in our tests on 54 other crystals with direct gaps over 1.2 eV, it missed the refractive index measured below the gap by 3% on average."}, "notes": ["In a magnet one shift for all transitions is crude, and those within an ion's own shell, which colour many such crystals, are missing. If p, d or f levels of Sb form a band edge, spin–orbit coupling mixes them, which can brighten a weak or forbidden transition, though not one that parity forbids.", "HSE06 can hold up moments and open a false gap in a compound that is really a metal, as many with one d electron or a mixed valence are.", "The onsets share the error of HSE06's gap. In our tests on 44 magnetic insulators of 3d metals, HSE06 missed the measured gap, mostly an edge of absorption, by 0.7 eV on average, and was usually too wide.", "Coordinates of k are in the reciprocal axes of the conventional cell.", "The remaining notes are on the crystal's structure and ground state.", "In our tests on oxides, the gap in r²SCAN with a U missed measured ones by 0.5 eV on average, and was about as often too wide as too narrow.", "r²SCAN+U can choose the wrong magnetic order, or give one to a crystal that really has none."], "caution": "Some of these results are doubtful; see the notes after them.", "structure": {"cell": {"a": 8.428, "c": 22.809}, "sites": [["Mn", "3a", 0, 0, 0], ["Mn", "3a", 0, 0, 0.1719], ["Mn", "3a", 0, 0, 0.4863], ["V", "3a", 0, 0, 0.6947], ["Sb", "3a", 0, 0, 0.3148], ["Sb", "3a", 0, 0, 0.8594], ["P", "9b", 0.0056, 0.7218, 0.5886], ["P", "9b", 0.0234, 0.3589, 0.7551], ["O", "9b", 0.0302, 0.8253, 0.5323], ["O", "9b", -0.0448, 0.1537, 0.7422], ["O", "9b", 0.0286, 0.8249, 0.6445], ["O", "9b", 0.0395, 0.2357, 0.0328], ["O", "9b", 0.0593, 0.8534, 0.2558], ["O", "9b", 0.1548, 0.4127, 0.8067], ["O", "9b", 0.19, 0.4779, 0.102], ["O", "9b", 0.1521, 0.6588, 0.5871]], "relaxed_in": "r²SCAN+U (U = 1.7 eV on Mn and 1 eV on V)", "starting_structure": "a calculated one from the Materials Project"}, "values": {"refractive_index_at_long_wavelengths": 2.06, "electronic_permittivity": 4.26, "refractive_index_at_589_nm": 1.25, "refractive_index_at_589_nm_by_polarisation": {"across c": 1.25, "along c": 1.29}, "birefringence_at_long_wavelengths": 0.006, "birefringence_at_589_nm": 0.043, "abbe_number": null, "onset_of_direct_absorption_at_1_per_μm_eV": 1.77, "onset_above_band_gap_eV": 0.05, "onset_of_direct_absorption_at_10_per_μm_eV": 1.77, "direct_absorption_at_589_nm_per_μm": 7.3, "efficiency_of_an_ideal_solar_cell_0.5_μm_thick_by_direct_absorption_percent": 23.3}, "ground_state": {"method": "r²SCAN+U", "program": "dft", "energy_above_hull_meV_per_atom": 91, "magnetic_order": "ferrimagnetic", "kind_of_order_is_decided_in_this_method": false}, "notes_on_the_results": {"notes": ["Those differ slightly, which adds to the error of any difference between the runs, and can by itself fail a check.", "Every transition is moved up by 0.79 eV, which makes the least direct gap 1.77 eV, as in HSE06. The band gap in HSE06 is 1.72 eV, and without phonons nothing is absorbed between the two.", "The transition across r²SCAN+U's least direct gap, at a point near k = (0.58, −0.21, 0.67), is weak: its Kane energy 2|p|²/m is 0.18 eV, as a mean over polarisations (0.21 across c and 0.12 along c). No transition at that point up to 3.0 eV higher has a mean Kane energy of 1 eV. But absorption is strong just above that gap, so the transition across the least direct gap doesn't describe the edge.", "Up to 9 eV, the mean ε₂, smoothed by 0.1 eV, has 5 peaks, of which the lowest in energy and the most prominent are 5.5 at 1.9 eV, 1.3 at 3.1 eV, 1.4 at 4.2 eV and 2.6 at 5.9 eV.", "Light of 589 nm lies above the direct gap, so the index there is the real part of a complex one, which we haven't tested and which can change fast with the wavelength. The mean index doesn't rise from 656 nm to 486, where it is 2.56 and 1.84, so it has no Abbe number.", "Sunlight (AM1.5G) offers 21.9 mA/cm² above the band gap of 1.72 eV, of which a film 500 nm thick on a mirror, with no reflection at its front, absorbs 17.8. With only the radiative loss of a perfect absorber with that gap, a film's efficiency would be 23.3%.", "The remaining notes are on the crystal's structure and ground state.", "The crystal's relaxation moved far from the starting structure.", "The magnetic order is undecided, since the lowest states are too close to rank with confidence.", "The gap depends on the order: in r²SCAN+U and on the same k-points, another state, with a net moment of 14.0 μB per formula unit, has a gap that is 0.16 eV narrower."]}, "run_times": {"this_property": ["HSE06 single point with band energies (36 atoms, 16 k-points, bands at 5 k-points, spin-polarised): 8.8 min on 16 vCPUs (AMD EPYC).", "PBEsol+U single point, 3 runs (36 atoms, 9 k-points, spin-polarised): 39 s to 2.5 min each on 4 vCPUs (AMD EPYC), summing to 4.8 min.", "PBEsol+U single point (36 atoms, 9 k-points, spin-polarised): 1.9 min on 16 vCPUs (AMD EPYC).", "PBEsol+U search for the lowest filling of the orbitals (36 atoms, 9 k-points, spin-polarised, light settings): 6.5 min on 4 vCPUs (AMD EPYC).", "PBEsol+U single point, 3 runs (36 atoms, 9 k-points, spin-polarised): 31 to 52 s each on 4 vCPUs (AMD EPYC), summing to 2.1 min.", "HSE06 single point with band energies (36 atoms, 16 k-points, bands at 5 k-points, spin-polarised): 5.2 min on 16 vCPUs (AMD EPYC).", "r²SCAN+U single point with independent-particle optics (36 atoms, 98 k-points, 255 bands, k·p interpolation between the k-points, spin-polarised): 2.3 min on 16 vCPUs (AMD EPYC).", "r²SCAN+U single point with independent-particle optics (36 atoms, 98 k-points, 1 k-point for the optics, 66 empty bands, spin-polarised): 1.9 min on 16 vCPUs (AMD EPYC).", "Together these used 6.3 vCPU-hours."]}}